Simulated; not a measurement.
{"series": "Bi in the voids of amorphous equal alloys of Ta", "what_changes": "the other metal", "about": "These values are gathered from the members' own records, and the series may have further members that aren't given here. A pair of members is compared in the methods that have both. The methods disagree on it if two put it in opposite orders, each by more than any stated margin, and it's otherwise too close to tell if one is within that margin. Signs are counted likewise. A percentage is null where the mean size is within the margin. Agreement between methods doesn't show that they're right.", "quantities": [{"quantity": "the mean solution energy of an extra atom that was put into a void, against its element, in eV", "methods_and_checks": ["Plane-wave PAW DFT, on paths that a learned potential proposed, in cells of 100 to 120 atoms that learned potentials quenched. The other methods are single points on them, and PBEsol's and RPBE's are scaled to their own volumes. This missed its check. In 16 scored cases in glasses of metals alone, the main method's mean barrier was on average 48% from the measured activation energy of diffusion (Hahn et al., 1987; Dörner and Mehrer, 1991; Sharma et al., 1994; Faupel et al., 2003; Rigoni et al., 2024), and too low in all, where our mark was 20%. So these single hops' barriers and rates shouldn't be taken for those of long-range diffusion. Changes between guests in one glass were off by a mean of 0.18 eV, or 65% of their measured size, and 8 of the 8 over 0.3 eV had the right sign. Ag's mean barrier in CuZr was 32% over a doubtful measurement that we had set aside beforehand. No solution energy was checked. Sites differ, so in nitrides and carbides a case's mean solution energy has a standard error of about 0.24 eV (34% of its typical size), and its mean barrier one of 0.23 eV (18%). In other hosts those are 0.16 eV (26%) and 0.18 eV (16%)."], "members": [{"member": "amorphous Co₅₀Ta₅₀"}, {"member": "amorphous Ni₅₀Ta₅₀", "note": "In 5 of 6 places it took a host atom's site.", "r²SCAN": 2.53, "PBEsol": 2.33, "RPBE": 2.45}, {"member": "amorphous Cu₅₀Ta₅₀", "note": "In 5 of 6 places it took a host atom's site. Its record has doubts on 1 of 6 places.", "r²SCAN": 1.74, "PBEsol": 1.64, "RPBE": 1.72}, {"member": "amorphous Ru₅₀Ta₅₀", "note": "In 2 of 6 places it took a host atom's site. Its record has doubts on 1 of 6 places.", "r²SCAN": 2.4, "PBEsol": 2.25, "RPBE": 2.37}]}, {"quantity": "the mean barrier of the lowest single hop that was found from where it came to rest, in eV", "methods_and_checks": ["Plane-wave PAW DFT, on paths that a learned potential proposed, in cells of 100 to 120 atoms that learned potentials quenched. The other methods are single points on them, and PBEsol's and RPBE's are scaled to their own volumes. This missed its check. In 16 scored cases in glasses of metals alone, the main method's mean barrier was on average 48% from the measured activation energy of diffusion (Hahn et al., 1987; Dörner and Mehrer, 1991; Sharma et al., 1994; Faupel et al., 2003; Rigoni et al., 2024), and too low in all, where our mark was 20%. So these single hops' barriers and rates shouldn't be taken for those of long-range diffusion. Changes between guests in one glass were off by a mean of 0.18 eV, or 65% of their measured size, and 8 of the 8 over 0.3 eV had the right sign. Ag's mean barrier in CuZr was 32% over a doubtful measurement that we had set aside beforehand. No solution energy was checked. Sites differ, so in nitrides and carbides a case's mean solution energy has a standard error of about 0.24 eV (34% of its typical size), and its mean barrier one of 0.23 eV (18%). In other hosts those are 0.16 eV (26%) and 0.18 eV (16%)."], "members": [{"member": "amorphous Co₅₀Ta₅₀"}, {"member": "amorphous Ni₅₀Ta₅₀", "note": "In 5 of 6 places it took a host atom's site.", "r²SCAN": 1.61, "PBEsol": 1.63, "RPBE": 1.48}, {"member": "amorphous Cu₅₀Ta₅₀", "note": "In 5 of 6 places it took a host atom's site. Its record has doubts on 1 of 6 places.", "r²SCAN": 1.05, "PBEsol": 1.04, "RPBE": 0.93}, {"member": "amorphous Ru₅₀Ta₅₀", "note": "In 2 of 6 places it took a host atom's site. Its record has doubts on 1 of 6 places.", "r²SCAN": 1.04, "PBEsol": 1.0, "RPBE": 0.96}]}, {"quantity": "the mean energy at that hop's top, against the guest's element, in eV", "methods_and_checks": ["Plane-wave PAW DFT, on paths that a learned potential proposed, in cells of 100 to 120 atoms that learned potentials quenched. The other methods are single points on them, and PBEsol's and RPBE's are scaled to their own volumes. This missed its check. In 16 scored cases in glasses of metals alone, the main method's mean barrier was on average 48% from the measured activation energy of diffusion (Hahn et al., 1987; Dörner and Mehrer, 1991; Sharma et al., 1994; Faupel et al., 2003; Rigoni et al., 2024), and too low in all, where our mark was 20%. So these single hops' barriers and rates shouldn't be taken for those of long-range diffusion. Changes between guests in one glass were off by a mean of 0.18 eV, or 65% of their measured size, and 8 of the 8 over 0.3 eV had the right sign. Ag's mean barrier in CuZr was 32% over a doubtful measurement that we had set aside beforehand. No solution energy was checked. Sites differ, so in nitrides and carbides a case's mean solution energy has a standard error of about 0.24 eV (34% of its typical size), and its mean barrier one of 0.23 eV (18%). In other hosts those are 0.16 eV (26%) and 0.18 eV (16%)."], "members": [{"member": "amorphous Co₅₀Ta₅₀"}, {"member": "amorphous Ni₅₀Ta₅₀", "note": "In 5 of 6 places it took a host atom's site.", "r²SCAN": 4.13, "PBEsol": 3.96, "RPBE": 3.93}, {"member": "amorphous Cu₅₀Ta₅₀", "note": "In 5 of 6 places it took a host atom's site. Its record has doubts on 1 of 6 places.", "r²SCAN": 2.79, "PBEsol": 2.68, "RPBE": 2.65}, {"member": "amorphous Ru₅₀Ta₅₀", "note": "In 2 of 6 places it took a host atom's site. Its record has doubts on 1 of 6 places.", "r²SCAN": 3.43, "PBEsol": 3.25, "RPBE": 3.34}]}]}